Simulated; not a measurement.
{"formula": "Li2Se", "space_group": "Fm-3m", "property": "relaxed structure and ground state", "method": {"name": "r²SCAN+D4", "program": "dft", "in_general": "The crystal is relaxed with density functional theory in a plane-wave PAW code, using r²SCAN+D4, with spin. That is r²SCAN, a meta-GGA functional, with the D4 correction for dispersion forces. DFT starts from a learned potential's guess (PET-MAD or PET-OMat) where that lies near the starting structure, and from the starting structure too where the guess goes far. A few collinear magnetic orders are tried wherever a moment survives, and the relaxation keeps the starting symmetry unless such an order lowers it. All this is at 0 K, for perfectly ordered crystals, without zero-point energy, spin–orbit coupling or a Hubbard U. D4 adds an attraction between pairs of atoms, whose strength goes by their elements, their numbers of neighbours and their estimated charges, and a term for triples. For many elements the pairs' strength can change abruptly with the number of neighbours, which put steps of up to 40 meV per atom in the energies of their measured crystals as we scaled the cells. Such steps turned up with Be, Na, Mg, K, Ca, Cr, Mn, Fe, Co, Ni, Rb, Sr, Tc, Ru, Pd, In, Sn, Cs, Ba, Eu, Re, Os, Tl and Pb, though seldom with some of them. Smaller ones, of up to about 7 meV per atom, also turned up with some of the other elements, most often Mo and W."}, "structure": {"cell": {"a": 5.964}, "sites": [["Li", "8c", 0.25, 0.25, 0.25], ["Se", "4a", 0, 0, 0]], "relaxed_in": "r²SCAN+D4", "starting_structure": "a measured one from the Crystallography Open Database", "before_relaxation": {"space_group": "Fm-3m", "cell": {"a": 6.005}, "sites": [["Li", "8c", 0.25, 0.25, 0.25], ["Se", "4a", 0, 0, 0]]}}, "values": {"volume_Å3_per_atom": 17.68, "density_g_per_cm3": 2.91, "formation_energy_eV_per_atom": -1.427, "band_gap_eV": 3.47, "least_direct_gap_eV": 4.15, "magnetic_order": "none"}, "measured": ["Measured at an unlisted temperature: a = 6.005 Å (Zintl et al., Zeitschrift für Elektrochemie und angewandte physikalische Chemie 40, 588, 1934; COD 1011373). Cells that old were often given in kX units, and so may be 0.2% too short. The relaxed volume is 2.0% smaller."], "notes_on_the_results": {"notes": ["Relaxed Li₂Se: space group Fm-3m, 3 atoms in the primitive cell, 17.68 Å³ per atom, 2.91 g/cm³", "Neighbours: Li has 4 Se at 2.58 Å [LiSe₄ tetrahedron]. Se has 8 Li at 2.58 Å [SeLi₈ cube]. The shortest Li–Li distance is 2.98 Å.", "Formation energy: −1.427 eV per atom, from bcc Li (space group Im-3m) and trigonal Se (space group P3_121).", "Magnetism: no moments survive from a start with parallel spins.", "Band gap (r²SCAN+D4): 3.47 eV, indirect, from Γ to X. The least direct gap is 4.15 eV, at Γ."]}, "run_times": {"this_calculation": ["r²SCAN+D4 single point, 2 runs (3 atoms): 4 s (9×9×9 k-mesh) and 5 s (6×6×6 k-mesh, spin-polarised) on 4 vCPUs (Intel Xeon).", "r²SCAN+D4 relaxation (3 atoms, 6×6×6 k-mesh, 4 steps): 5 s on 4 vCPUs (Intel Xeon).", "r²SCAN+D4 single point with band energies, 2 runs (3 atoms, 6×6×6 k-mesh): 3 s (bands at 6 k-points) and 4 s (bands at 46 k-points) on 4 vCPUs (Intel Xeon).", "Together these used 84 vCPU-seconds."]}}